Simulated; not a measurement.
{"formula": "GaPO3S", "space_group": "P1", "property": "refractive index and optical absorption", "method": {"name": "r²SCAN by independent particles, moved to HSE06's gap, without excitons, local fields, phonons or spin–orbit coupling", "program": "dft", "known_error": "In our tests on 54 crystals with direct gaps over 1.2 eV, it missed the refractive index measured below the gap by 3% on average, while Abbe numbers were about a quarter too high, and absorption near the edge was often only half the measured."}, "notes": ["Local fields, which are strong in a molecule or a molecular ion, would lower the index most along its bonds, and can halve the birefringence.", "The remaining notes are on the crystal's structure and ground state.", "The gap in r²SCAN is typically 20 to 30% too narrow, by our tests."], "values": {"refractive_index_at_long_wavelengths": 1.75, "electronic_permittivity": 3.05, "refractive_index_at_589_nm": 1.77, "refractive_index_at_589_nm_by_polarisation": {"at 27° from b": 1.67, "at 3° from a": 1.76, "nearly perpendicular to the ab plane": 1.88}, "birefringence_at_long_wavelengths": 0.196, "birefringence_at_589_nm": 0.215, "abbe_number": 41, "onset_of_direct_absorption_at_1_per_μm_eV": 5.81, "onset_above_band_gap_eV": 0.65, "onset_of_direct_absorption_at_10_per_μm_eV": 6.35, "direct_absorption_at_589_nm_per_μm": 0, "efficiency_of_an_ideal_solar_cell_0.5_μm_thick_by_direct_absorption_percent": 0.0}, "structure": {"cell": {"a": 4.85, "b": 5.02, "c": 5.343, "alpha": 113.94, "beta": 92.69, "gamma": 117.66}, "sites": [["Ga", "1a", 0, 0, 0], ["P", "1a", 0.7447, 0.4918, 0.2382], ["O", "1a", 0.4117, 0.2733, 0.2646], ["O", "1a", 0.7332, 0.7451, 0.1532], ["O", "1a", 0.8479, 0.2773, 0.0122], ["S", "1a", 0.1071, 0.7341, 0.6072]], "relaxed_in": "r²SCAN", "starting_structure": "a calculated one from the Open Quantum Materials Database"}, "ground_state": {"method": "r²SCAN", "program": "dft", "energy_above_hull_meV_per_atom": 57, "magnetic_order": "none"}, "notes_on_the_results": {"notes": ["Every transition is moved up by 0.88 eV, which makes the least direct gap 5.32 eV, as in HSE06. The band gap in HSE06 is 5.16 eV, and without phonons nothing is absorbed between the two.", "The transition across r²SCAN's least direct gap, at Γ, is weak: its Kane energy 2|p|²/m is 0.50 eV, as a mean over polarisations. The first transition at that point whose mean Kane energy is 1 eV or more lies 1.26 eV higher.", "Direct absorption that is under 1 per μm, but can still matter in a thick piece, begins at the least direct gap of 5.32 eV.", "Some polarisation reaches 1 per μm at 5.37 eV, and at 6.28 eV all of them do, a spread of 0.90 eV. The first polarisation lies at 37° from b and the last at 20° from a, 81° apart.", "Up to 12 eV, the mean ε₂, smoothed, has peaks of 3.4 at 7.4 eV, 4.6 at 8.3 eV and 4.3 at 9.2 eV.", "The onsets share the error of HSE06's gap. In our tests on crystals other than halides to which it gave 4 to 6 eV, HSE06 missed 14 measured band gaps by 0.4 eV on average, nearly always too narrow, and 28 edges of absorption by as much, either way."]}, "run_times": {"this_property": ["HSE06 single point with band energies (6 atoms, 60 k-points, bands at 6 k-points): 13 s on 16 vCPUs (AMD EPYC).", "r²SCAN single point with independent-particle optics, 2 runs (6 atoms, 180 k-points): 13 s (1 k-point for the optics, 12 empty bands) and 1.8 min (22 empty bands) on 4 vCPUs (AMD EPYC).", "Together these used 12 vCPU-minutes."]}}